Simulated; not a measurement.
{"formula": "Na3NiOs2O9", "space_group": "P-3m1", "property": "plasma frequency and Fermi velocity", "method": {"name": "r²SCAN+U (U = 2.4 eV on Ni)", "program": "The DFT code and BoltzTraP2 26.3.1", "known_error": "In our tests on 28 metals, its plasma frequencies missed the measured ones by 13% in the median and were mostly too high, most of all in the magnets Fe and FeSn, at 1.7 and 2.6 times the measured."}, "notes": ["BoltzTraP2 interpolated the bands from 460 irreducible k-points. The sums over the Fermi surface are at 300 K, without spin–orbit coupling, averaged over magnetic domains. The plasma frequency is Drude's, unscreened. All electrons are taken to have one mean free path λ, which isn't calculated. Correlations that make electrons heavier are left out.", "These figures depend on the U, and this method can leave a real Mott insulator metallic.", "These are the figures of the magnetic order that is given, and can change much with that order.", "The remaining notes are on the crystal's structure and ground state.", "A non-collinear magnetic order, of which none was calculated, may be lower.", "r²SCAN+U can choose the wrong magnetic order, or give one to a crystal that really has none."], "caution": "The crystal's structure or ground state is in some doubt; see the notes after the results.", "values": {"plasma_frequency_eV": 1.65, "rms_fermi_velocity_1e5_m_per_s": 2.8, "resistivity_times_mean_free_path_1e-16_ohm_m2": 53.6, "lowest_plasma_frequency_eV": 0.6, "highest_plasma_frequency_eV": 1.98, "resistivity_times_mean_free_path_along_best_axis_1e-16_ohm_m2": 37.8, "resistivity_times_mean_free_path_along_worst_axis_1e-16_ohm_m2": 329}, "structure": {"cell": {"a": 5.412, "c": 6.7}, "sites": [["Na", "1a", 0, 0, 0], ["Na", "2d", "1/3", "2/3", 0.3491], ["Ni", "1b", 0, 0, 0.5], ["Os", "2d", "1/3", "2/3", 0.8302], ["O", "3e", 0.5, 0, 0], ["O", "6i", 0.171, 0.829, 0.6789]], "relaxed_in": "r²SCAN+U (U = 2.4 eV on Ni)", "starting_structure": "a calculated one from the Alexandria database"}, "ground_state": {"method": "r²SCAN+U", "program": "dft", "energy_above_hull_meV_per_atom": 48, "magnetic_order": "antiferromagnetic"}, "notes_on_the_results": {"notes": ["The plasma frequency is 1.98 eV in the ab plane and 0.60 along c, with a root mean square of 1.65. On their own k-mesh, these sums have 0.15 states per eV and atom at the Fermi level.", "The resistivity times λ is 37.8 × 10⁻¹⁶ Ω m² in the ab plane and 329 along c, with a harmonic mean of 53.6.", "The remaining notes are on the crystal's structure and ground state.", "In its magnetic order, a distortion strains the crystal by up to 0.2% and shifts atoms by up to 0.03 Å, which is averaged out in the structure that is given.", "The crystal comes out as a metal with its U, which suits insulators: a U favours moments, and an order of charges or orbitals that would open a gap can be missed.", "Spin–orbit coupling takes the ground state's density of states at the Fermi level from 0.18 to 0.27 per eV per atom."]}, "run_times": {"this_property": ["r²SCAN+U single point with band energies, 5 runs (30 atoms, 400 k-points, spin-polarised): from 67 s (bands at 72 k-points) to 2.4 min (bands at 320 k-points) on 16 vCPUs (Intel Xeon), summing to 9.8 min.", "BoltzTraP2, band interpolation and Boltzmann transport, 3 runs (30 atoms, 12 bands): from 3 s (72 irreducible k-points) to 3 s (460 irreducible k-points) on 4 vCPUs (AMD EPYC), summing to 9 s.", "Together these used 2.6 vCPU-hours."]}}